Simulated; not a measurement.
{"formula": "Ca2(C2O4)Cl2·2H2O", "space_group": "C2/m", "property": "point defect", "of": {"defect": "O vacancy", "site": ["O", "4h", 0, 0.1895, 0.5]}, "method": {"name": "HSE06 supercell at one k-point, with the atoms held where r²SCAN left them after a search in PBEsol, and corrected for its size", "program": "VASP 6.6.1, with our DFT code for the band gap and the permittivities, and pydefect 0.10.1 for the correction", "known_error": "Seven anion vacancies' levels were 0.5 eV from measured ones on average."}, "notes": ["Only the nearest neighbours are listed, so longer bonds may be left out.", "The remaining notes are on the crystal's structure and ground state.", "The gap in r²SCAN is typically 20 to 30% too narrow, by our tests."], "caution": "Some of these results are doubtful; see the notes after them.", "values": {"host_band_gap_eV": 5.26, "stable_charges": [2, 0], "transition_levels": [{"charges": "+2/0", "above_valence_band_eV": 1.53, "below_conduction_band_eV": 3.73}]}, "structure": {"cell": {"a": 9.779, "b": 7.346, "c": 6.931, "beta": 130.84}, "sites": [["Ca", "4i", 0.1364, 0, 0.8866], ["H", "8j", 0.0903, 0.2722, 0.5282], ["C", "4g", 0, 0.3942, 0], ["O", "4h", 0, 0.1895, 0.5], ["O", "8j", 0.1108, 0.3178, 0.9916], ["Cl", "4i", 0.2362, 0, 0.3784]], "relaxed_in": "r²SCAN", "starting_structure": "a measured one from the Crystallography Open Database"}, "ground_state": {"method": "r²SCAN", "program": "our DFT code", "energy_above_hull_meV_per_atom": 2, "magnetic_order": "none"}, "notes_on_the_results": {"notes": ["Charges from +2 to −2 were calculated, in a supercell of 64 atoms whose images lie 9.8 Å apart. There, at one mean-value k-point, away from Γ, VASP relaxed 16 defect structures with PBEsol, and then, with r²SCAN, the best at each charge that the defect held. A relaxation stops, often at its first step in the second functional, once it is predicted to gain under 4 meV more in the first or 8 meV in the second, and that gain is counted. One that runs out of steps may have up to 50 meV left. The size correction (after Kumagai and Oba) uses a static permittivity of 5.9 to 6.7 by axis. Of two sites it is on the one that is lowest at a charge of 0, by 1.59 eV in PBEsol. Its other charges were started only there, and on another site its levels may differ.", "VASP then ran HSE06 on three of the defect's structures and on the perfect cell, with the atoms held. Those are the states that were stable in r²SCAN or might become so, and the hybrid hasn't tested any other charge. The valence-band top is the perfect cell's highest level, moved by r²SCAN's step from its k-point to the true top, and the gap of 5.3 eV is HSE06's by our DFT code.", "As the Fermi level rises through the gap, the defect's charge goes from +2 to 0. (+2/0) lies 1.53 eV above the valence-band top and 3.73 eV below the conduction-band bottom. It takes more than one electron at once (negative U), and there the charge +1 lies 1.07 eV higher. No negative state was found to be stable in the gap.", "Counting from the valence-band top, the study from r²SCAN's energies, in the same gap, has (+2/0) at 1.40 eV.", "At a charge of 0, its 2 nearest H (at first 0.98 Å away) move about 0.55 Å inwards, and two H have formed a bond of 0.75 Å. At a charge of +2, one H atom nearby moves 1.7 Å away from the site, and then has 1 O at 1.02 Å, while one other H atom moves 1.3 Å away from the site, and 4 atoms have between them formed 1 H–O bond of 1.02 Å and 1 Cl–H bond of 1.46 Å.", "HSE06 often makes so wide a gap too narrow, by a few tenths of an eV or, in the widest, by over 2 eV, so levels may lie further from one edge or both than is given, and one just inside the true gap may be missed."]}, "run_times": {"this_property": ["Our DFT code, r²SCAN single point (16 atoms, 45 k-points): 8 s on 4 vCPUs (AMD EPYC).", "Our DFT code, HSE06 single point with band energies (16 atoms, 3×3×3 k-mesh, bands at 5 k-points): 40 s on 16 vCPUs (AMD EPYC).", "Our DFT code, r²SCAN single point with band energies (16 atoms, 100 k-points, bands at 4 k-points): 12 s on 4 vCPUs (AMD EPYC).", "Our DFT code, r²SCAN DFPT Γ-point phonons, permittivity and Born charges with their ground state (16 atoms, 45 k-points, further k-points of its own for the field's response): 18 s on 16 vCPUs (AMD EPYC).", "pydefect, finite-size charge corrections, 15 runs: 2 s each on 4 vCPUs, summing to 30 s.", "Its runs, timed or not, include those on the perfect crystal, and the semilocal search for the defect's structures."]}}